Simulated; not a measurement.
{"material": "amorphous HfSiO₄ on monolayer MoS₂", "family": "amorphous insulators on monolayer channels", "design": {"channel": "MoS2", "host": "Hf", "guest": "Si", "share": 0.5, "nitrogen": 0}, "what": "one cell of amorphous HfSiO₄", "formula": "Hf18O72Si18", "method": "Quenched from the melt with the learned potential PET-MAD, which also gave the vibrations, and relaxed with its cell in r²SCAN (our DFT code). The gap with vibrations is from one snapshot, so its difference from the gap at rest is noisy. A gap is at Γ. It passes over one filled level for every 20 anions, and up to as many empty ones that are spread over fewer than ten atoms. The optical permittivity is from r²SCAN in VASP.", "check_against_measurements": {"summary": "This method failed its check, against 20 barriers for holes by photoemission on MoS₂ and WS₂ of one or more layers. A change of insulator was 1.31 eV off (root mean square), where 0.5 was allowed and predicting no change gives 1.28. The values were 1.0 eV off, and the worst, one each of TiO₂ and ZnO, 2.5 eV. Three changes of channel on silica were 0.95 eV off, against 0.57. Six conduction edges by internal photoemission were from 0.4 eV too low to 1.4 eV too high. These figures are from before hydrogen was tethered to the anions in the melt. The channel's gap, which the barrier for electrons subtracts, is unchecked, as are the density, the permittivity and the bonds.", "properties": {}}, "caveats": ["By our own rule, a cell is partly crystallised if its cations' strongest Bragg peak is over half a perfect crystal's. Glassy ones have 0.15 to 0.4 of it, and some lie between.", "The hybrid's gaps of these glasses can miss those of real films by about 2 eV either way. Silica's is 9.9 eV against a measured 8.9 (Afanas'ev and Stesmans, 2000)."], "quench_ps": 13.8, "partly_crystallised": false, "density_g_cm3": 5.013, "optical_permittivity_zz": 2.86, "gap_ev": {"r2scan": 5.239, "hse06": 6.382, "dielectric_dependent_pbe0": 8.149, "dielectric_dependent_pbe0_with_vibrations": 8.159}, "cations": {"Hf": {"anions_around": 5.833, "median_bond_angstrom": 2.083}, "Si": {"anions_around": 4.0, "median_bond_angstrom": 1.623}}, "largest_force_left_ev_angstrom": 0.04, "structure_from_learned_potential": {"lattice_angstrom": [[11.715, 0.0, 0.0], [0.0, 11.715, 0.0], [0.0, 0.0, 11.715]], "sites_fractional": [["Si", 0.7747, 0.3859, 0.4431], ["O", 0.7746, 0.3145, 0.5586], ["O", 0.5317, 0.5741, 0.2897], ["Si", 0.1816, 0.4853, 0.1832], ["Hf", 0.7409, 0.853, 0.5303], ["Si", 0.9222, 0.7272, 0.9353], ["O", 0.8564, 0.1499, 0.1984], ["Si", 0.2938, 0.8432, 0.2239], ["Hf", 0.4791, 0.0251, 0.2433], ["O", 0.338, 0.1109, 0.2903], ["Hf", 0.0054, 0.3975, 0.9709], ["O", 0.1216, 0.7389, 0.4556], ["O", 0.5924, 0.8442, 0.6136], ["Hf", 0.2321, 0.2365, 0.2337], ["Hf", 0.7488, 0.1708, 0.638], ["Hf", 0.6015, 0.9195, 0.7609], ["Si", 0.7388, 0.5869, 0.5707], ["O", 0.6465, 0.3878, 0.3824], ["Hf", 0.7117, 0.5058, 0.0413], ["O", 0.3359, 0.2882, 0.108], ["O", 0.8063, 0.5167, 0.4698], ["O", 0.3003, 0.537, 0.1438], ["O", 0.6848, 0.0439, 0.5183], ["Si", 0.571, 0.1146, 0.4767], ["O", 0.8383, 0.3123, 0.3472], ["O", 0.7099, 0.8802, 0.0548], ["Hf", 0.3057, 0.7189, 0.8529], ["O", 0.7917, 0.6892, 0.9684], ["O", 0.3874, 0.7386, 0.25], ["O", 0.383, 0.6517, 0.7195], ["O", 0.1804, 0.6256, 0.9123], ["O", 0.0881, 0.181, 0.1796], ["O", 0.7134, 0.3729, 0.1437], ["O", 0.3997, 0.7131, 0.9885], ["Si", 0.6674, 0.0105, 0.0397], ["O", 0.609, 0.7917, 0.8749], ["O", 0.4367, 0.4359, 0.4438], ["O", 0.1467, 0.6582, 0.703], ["O", 0.8994, 0.0669, 0.8273], ["Hf", 0.4409, 0.6218, 0.1205], ["O", 0.5715, 0.2114, 0.5783], ["O", 0.3693, 0.9326, 0.1506], ["O", 0.2667, 0.8755, 0.7986], ["O", 0.268, 0.076, 0.6451], ["Si", 0.9012, 0.9362, 0.779], ["O", 0.3298, 0.3052, 0.6093], ["O", 0.2101, 0.4037, 0.2975], ["O", 0.4966, 0.906, 0.3518], ["O", 0.0917, 0.585, 0.2089], ["Hf", 0.5954, 0.1916, 0.8886], ["O", 0.4008, 0.6876, 0.4935], ["O", 0.2171, 0.2169, 0.4198], ["Hf", 0.266, 0.0473, 0.4524], ["O", 0.7573, 0.1086, 0.9881], ["O", 0.437, 0.0762, 0.4967], ["Si", 0.6603, 0.4297, 0.7588], ["O", 0.9702, 0.0472, 0.0445], ["O", 0.0675, 0.4566, 0.8245], ["O", 0.7816, 0.9105, 0.7145], ["O", 0.5473, 0.2499, 0.0435], ["O", 0.5026, 0.4674, 0.0625], ["O", 0.0033, 0.7177, 0.044], ["Hf", 0.5197, 0.7362, 0.384], ["O", 0.8788, 0.4874, 0.0208], ["O", 0.4871, 0.3493, 0.2461], ["O", 0.6022, 0.5992, 0.5318], ["O", 0.911, 0.9114, 0.4838], ["O", 0.6971, 0.2932, 0.7735], ["Si", 0.0904, 0.5928, 0.8109], ["Si", 0.6738, 0.7619, 0.9907], ["Si", 0.9805, 0.0025, 0.5682], ["Si", 0.8951, 0.1186, 0.9546], ["O", 0.0049, 0.9327, 0.6871], ["O", 0.0115, 0.9949, 0.2649], ["Hf", 0.2758, 0.3786, 0.4723], ["Si", 0.3125, 0.9488, 0.6914], ["O", 0.9653, 0.6481, 0.8333], ["Hf", 0.7249, 0.24, 0.2437], ["O", 0.5898, 0.1525, 0.3457], ["Hf", 0.046, 0.8691, 0.3725], ["O", 0.9332, 0.2494, 0.9478], ["O", 0.1228, 0.3992, 0.0926], ["O", 0.6811, 0.7818, 0.3933], ["Hf", 0.4494, 0.5484, 0.6006], ["O", 0.7454, 0.5114, 0.6877], ["O", 0.5346, 0.4439, 0.7034], ["Hf", 0.236, 0.7049, 0.5642], ["O", 0.6527, 0.0861, 0.7566], ["O", 0.6289, 0.0598, 0.1612], ["O", 0.0974, 0.0115, 0.4933], ["O", 0.9798, 0.7657, 0.2599], ["O", 0.4426, 0.9898, 0.7247], ["O", 0.6622, 0.4678, 0.8914], ["O", 0.9181, 0.8567, 0.8892], ["Si", 0.5286, 0.4433, 0.3385], ["O", 0.4513, 0.2208, 0.8194], ["O", 0.5692, 0.0212, 0.9434], ["O", 0.2632, 0.5261, 0.5508], ["Si", 0.4643, 0.3403, 0.1065], ["Si", 0.9809, 0.0925, 0.1776], ["Hf", 0.4175, 0.1755, 0.664], ["O", 0.9043, 0.1122, 0.5948], ["O", 0.2345, 0.9085, 0.3368], ["O", 0.1842, 0.7863, 0.1592], ["O", 0.6179, 0.6649, 0.0756], ["O", 0.2899, 0.8774, 0.5744], ["O", 0.7995, 0.7064, 0.5887], ["Si", 0.064, 0.7136, 0.1669]]}, "structure_after_r2scan": {"lattice_angstrom": [[11.453, -0.034, 0.007], [-0.034, 11.771, 0.268], [0.007, 0.268, 11.971]], "sites_fractional": [["Si", 0.7845, 0.3942, 0.4454], ["O", 0.7853, 0.317, 0.5576], ["O", 0.5334, 0.5738, 0.288], ["Si", 0.1749, 0.4856, 0.1876], ["Hf", 0.7355, 0.8553, 0.5351], ["Si", 0.9264, 0.7263, 0.9352], ["O", 0.8521, 0.166, 0.196], ["Si", 0.2907, 0.8444, 0.223], ["Hf", 0.4778, 0.0234, 0.247], ["O", 0.3344, 0.1082, 0.2916], ["Hf", 0.0071, 0.3928, 0.9736], ["O", 0.1113, 0.738, 0.4643], ["O", 0.5904, 0.8457, 0.6241], ["Hf", 0.2291, 0.2383, 0.2401], ["Hf", 0.7517, 0.1733, 0.6389], ["Hf", 0.6025, 0.9224, 0.7625], ["Si", 0.7412, 0.5876, 0.5703], ["O", 0.6527, 0.391, 0.3859], ["Hf", 0.7101, 0.5104, 0.032], ["O", 0.3389, 0.2928, 0.119], ["O", 0.8126, 0.5241, 0.4717], ["O", 0.2968, 0.538, 0.1477], ["O", 0.6888, 0.046, 0.5225], ["Si", 0.5763, 0.1181, 0.4744], ["O", 0.8519, 0.3299, 0.3488], ["O", 0.7153, 0.8787, 0.0441], ["Hf", 0.3128, 0.7107, 0.8465], ["O", 0.7906, 0.6881, 0.9619], ["O", 0.3879, 0.7393, 0.2461], ["O", 0.3875, 0.6425, 0.7153], ["O", 0.1846, 0.6197, 0.9115], ["O", 0.088, 0.175, 0.1828], ["O", 0.7169, 0.3868, 0.1463], ["O", 0.3989, 0.7113, 0.9855], ["Si", 0.6629, 0.0061, 0.0366], ["O", 0.6036, 0.7921, 0.8752], ["O", 0.4331, 0.4318, 0.4363], ["O", 0.1496, 0.6527, 0.7048], ["O", 0.9066, 0.0672, 0.8324], ["Hf", 0.4388, 0.6241, 0.1209], ["O", 0.5759, 0.2152, 0.5697], ["O", 0.3673, 0.9384, 0.1527], ["O", 0.2649, 0.8648, 0.7889], ["O", 0.2666, 0.0725, 0.6371], ["Si", 0.9079, 0.9407, 0.7811], ["O", 0.333, 0.3044, 0.606], ["O", 0.2039, 0.403, 0.3011], ["O", 0.4811, 0.902, 0.3567], ["O", 0.0852, 0.5848, 0.213], ["Hf", 0.5901, 0.1915, 0.8875], ["O", 0.3988, 0.6849, 0.4912], ["O", 0.2217, 0.2151, 0.4203], ["Hf", 0.2694, 0.0405, 0.4497], ["O", 0.7538, 0.1066, 0.9847], ["O", 0.4415, 0.0761, 0.4959], ["Si", 0.6631, 0.4277, 0.7588], ["O", 0.9634, 0.046, 0.0539], ["O", 0.0683, 0.4536, 0.828], ["O", 0.7844, 0.917, 0.7198], ["O", 0.5489, 0.2559, 0.0383], ["O", 0.5041, 0.4725, 0.0638], ["O", 0.0004, 0.7157, 0.0476], ["Hf", 0.517, 0.7318, 0.3805], ["O", 0.8802, 0.4861, 0.011], ["O", 0.5039, 0.3478, 0.2445], ["O", 0.6022, 0.5957, 0.5299], ["O", 0.9086, 0.9115, 0.4923], ["O", 0.7009, 0.2923, 0.7738], ["Si", 0.0922, 0.5891, 0.8136], ["Si", 0.6736, 0.7628, 0.9874], ["Si", 0.9825, 0.0027, 0.5675], ["Si", 0.8952, 0.1163, 0.9561], ["O", 0.0116, 0.9381, 0.6885], ["O", 0.9873, 0.997, 0.2739], ["Hf", 0.2687, 0.3773, 0.4727], ["Si", 0.3105, 0.9449, 0.6849], ["O", 0.9686, 0.6493, 0.8373], ["Hf", 0.731, 0.261, 0.2541], ["O", 0.5985, 0.1516, 0.3433], ["Hf", 0.0381, 0.868, 0.3744], ["O", 0.9352, 0.2465, 0.9483], ["O", 0.118, 0.3997, 0.1008], ["O", 0.6762, 0.791, 0.4002], ["Hf", 0.4463, 0.5404, 0.5993], ["O", 0.7507, 0.5085, 0.6853], ["O", 0.535, 0.4384, 0.7026], ["Hf", 0.2338, 0.7017, 0.5641], ["O", 0.646, 0.0913, 0.7542], ["O", 0.6231, 0.0404, 0.1571], ["O", 0.0977, 0.0101, 0.4876], ["O", 0.9801, 0.7683, 0.2602], ["O", 0.4403, 0.9886, 0.7228], ["O", 0.6611, 0.4656, 0.887], ["O", 0.9273, 0.8565, 0.8885], ["Si", 0.5309, 0.4423, 0.3368], ["O", 0.4454, 0.2159, 0.8131], ["O", 0.5632, 0.0211, 0.9415], ["O", 0.2599, 0.5233, 0.5491], ["Si", 0.4708, 0.3427, 0.1083], ["Si", 0.9721, 0.0948, 0.1809], ["Hf", 0.4206, 0.1717, 0.6604], ["O", 0.9079, 0.1127, 0.5933], ["O", 0.2254, 0.9027, 0.3325], ["O", 0.1846, 0.7859, 0.1557], ["O", 0.6184, 0.6664, 0.0751], ["O", 0.2912, 0.8768, 0.5701], ["O", 0.7986, 0.708, 0.5903], ["Si", 0.0614, 0.7148, 0.1686]]}, "run_times": ["r²SCAN and HSE06 on the channel in our DFT code, 2 runs (3 to 12 atoms): 8 to 30 s each on 16 vCPUs (AMD EPYC, Intel Xeon).", "melt, quench and vibrations of the glass with PET-MAD, 6 runs (108 atoms): 848 to 2,033 s each on 4 vCPUs (AMD EPYC, Intel Xeon).", "r²SCAN relaxation of the glass in our DFT code, 6 runs (108 atoms): 125 to 521 s each on 16 vCPUs (AMD EPYC, Intel Xeon).", "levels of the glass in our DFT code, once with HSE06 and twice with dielectric-dependent PBE0, 6 runs (108 atoms): 339 to 556 s each on 16 vCPUs (AMD EPYC).", "melt and quench of the film with PET-MAD, 16 runs (132 atoms): 2,265 to 6,632 s each on 4 vCPUs (AMD EPYC).", "relaxation of the sheet on the film with PET-MAD and D3, 16 runs (168 atoms): 445 to 713 s each on 4 vCPUs (AMD EPYC).", "r²SCAN+rVV10 relaxation of the stack in our DFT code, 16 runs (168 atoms): 83 to 135 s each on 16 vCPUs (AMD EPYC, Intel Xeon)."]}